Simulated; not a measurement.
{"formula": "FeNi3", "space_group": "Pm-3m", "property": "magnetic ground state among collinear orders", "method": {"name": "r²SCAN", "program": "dft", "known_error": "On metals of V to Ni other than oxides and halides in our tests, it told rightly whether a magnet has a net moment or is an antiferromagnet in 82 of 96, made strong magnets' net moments 14% too large on average, and gave moments to 13 of 22 that have no magnetic order."}, "notes": ["The moments are spins alone, and a site's is that within a sphere whose radius is about 0.4 of its atom's shortest bond.", "Moments that are too large can reverse the polarisation's sign, as they do in iron.", "In our tests r²SCAN made most magnetic metals' net moments too large, a few by over half. A weak moment can be several times too large, and even a large one may not be real."], "caution": "Some of these results are doubtful; see the notes after them.", "structure": {"cell": {"a": 3.514}, "sites": [["Fe", "1a", 0, 0, 0], ["Ni", "3c", 0, 0.5, 0.5]], "relaxed_in": "r²SCAN", "starting_structure": "a measured one from the Crystallography Open Database"}, "values": {"magnetic_order": "ferromagnetic", "kind_of_order_is_decided_in_this_method": true, "net_moment_μB_per_formula_unit": 5.31, "magnetisation_T": 1.43, "site_moments_μB": {"Fe": 3.19, "Ni": 0.81}, "spin_polarisation_at_fermi_level_percent": -58, "list_of_orders": [{"order": "parallel spins", "energy_meV_per_magnetic_atom": 0}, {"order": "spins opposed in 1/6 of the Fe–Fe pairs at 3.51 Å", "energy_meV_per_magnetic_atom": 61}, {"order": "spins opposed in 1/3 of the Fe–Fe pairs at 3.51 Å", "energy_meV_per_magnetic_atom": 111}, {"order": "spins opposed in 2/3 of the Fe–Fe pairs at 3.51 Å", "energy_meV_per_magnetic_atom": 127}, {"order": "spins opposed in all of the Fe–Fe pairs at 3.51 Å", "energy_meV_per_magnetic_atom": 144}]}, "measured": ["The measured magnetic order is ferromagnetic (quoted by Lavrentiev et al., arXiv:1404.0888, 2014).", "The measured ordered moment of its Ni atoms is 0.62 μB, reduced to 0 K (quoted by Wollan et al., Journal of the Physical Society of Japan, 1962).", "A real order can be non-collinear, or repeat over a longer distance than any of the few arrangements that are calculated.", "An ordered moment that is measured by neutrons includes the orbital part, and in an antiferromagnet is lowered by zero-point fluctuations of the spins, while a calculated one is the spin within a sphere.", "Measured: ordered moment 2.97 μB (for Fe, neutron diffraction).", "Measured: ordered moment 0.62 μB (Cu3Au type (L1_2), for Ni, 298 K, neutron diffraction and magnetization).", "Measured: ordered moment 2.97 μB (Cu3Au type, for Fe, ordered, neutron diffraction).", "Measured: ordered moment 0.65 μB (for Ni, neutron diffraction).", "Measured: ordered moment 2.97 μB (Cu3Au type (L1_2), for Fe, 298 K, neutron diffraction and magnetization).", "Measured: saturation magnetisation 1.21 T (aged for maximum atomic ordering, approximate value).", "Measured: saturation magnetisation 1.265 T (Cu3Au (L1_2) type, ordered, 298 K).", "Measured: saturation moment per atom 1.2 μB (Cu3Au type, 0 K, ordered state).", "Measured: saturation moment per atom 1.2 μB (Cu3Au type, ordered, approximate)."], "ground_state": {"method": "r²SCAN", "program": "dft", "energy_above_hull_meV_per_atom": 0}, "notes_on_the_results": {"notes": ["By their coarse meshes of k-points, the list's energies can be several meV off.", "The polarisation is averaged over about 0.1 eV, and is negative since it favours the minority spin.", "This is the lowest state found from seven collinear starts. The list's distances and energies, per Fe or Ni atom, are from rougher runs with fewer k-points, on the structure relaxed from parallel spins. With the two compared states relaxed and with the full k-points, the best other state of short period lies 111 meV per Fe or Ni atom higher. An order that turns over less often, as with two layers up and two down, lies closer to parallel spins, at +61 meV per Fe or Ni atom in the rougher runs, but isn't counted as the best other state. The list leaves out the state without moments, which lies at +527."]}}